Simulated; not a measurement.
{"material": "Cmc2₁ MoP₂(111) on Pm-3m YPd₃(110)", "family": "joints between two conductors", "design": {"substrate": "YPd3", "film": "MoP2", "fit": 1}, "method": "One abrupt interface between two stoichiometric slabs in vacuum, at 0 K, with the film strained to the substrate. Indices are on the axes of each space group's standard setting. Each crystal was relaxed beforehand in r²SCAN+rVV10 in VASP. The learned potential PET-MAD ranked its faces and endings, and with D3 chose the arrangement, and but for magnetic metals and some other magnets set the film's thinning and inner displacements and each slab's far face, which DFT holds as they are. r²SCAN+rVV10 in our DFT code (PAW, 480 eV, dipole correction) relaxed up to 6 Å on each side of the interface, and the same atoms of each slab alone, for up to three pairs of endings. The values are those of the pair with the highest work of separation less the cost of its two cuts, which is the potential's less what the bare slabs gain in DFT.", "check_against_measurements": {"summary": "The works were compared with published values for 30 pairs. The 6 pairs of solid elements, whose values rest on estimated surface energies, were 0.27 J/m² off (root mean square), but the 24 of a metal on a carbide, nitride or boride, mostly measured as liquid drops and then raised by 28% (the median by which the solid metals' calculated surface energies exceed their liquids' measured surface tensions), were 1.3 J/m² too high on average, and their differences hardly beat predicting none (1.15 against 1.26 J/m²). The work functions of 41 faces, nearly all of elements, were 0.31 eV off, and 0.11 eV too low on average. Works between other compounds, and the distance, are unchecked. About a fifth of the library was added after this comparison: most of its magnets, ordered alloys and semimetals, every crystal of over 24 atoms, and those with Pr, Nd or a noble gas.", "properties": {"work of separation": {"bar": "missed, with an error in a change of 1.18 J/m², against a bar of 0.45 and 1.44 for predicting no change", "least_change_taken_as_resolved": "1.45 J/m²"}, "contact potential": {"bar": "missed, with an error in a change of 0.41 eV, against a bar of 0.30 and 0.82 for predicting no change", "least_change_taken_as_resolved": "0.45 eV"}}}, "warnings": ["Nothing tests how far the two crystals would react in time, or whether this interface could be grown. Other faces, endings or oxygen contents can give very different values."], "substrate": {"formula": "YPd3", "space_group": "Pm-3m", "lattice_lengths_A": [4.083, 4.083, 4.083], "face": "(110)", "cells_in_the_ending": 1, "outer_planes_before_relaxing": "Pd₂, YPd at 1.4 Å, Pd₂ at 2.9 Å", "on_the_relaxed_bare_face": "each element's outermost atom lies at a depth of 0.0 Å for Pd and 1.2 Å for Y", "bare_work_function_eV": 4.47}, "film": {"formula": "MoP2", "space_group": "Cmc2_1", "lattice_lengths_A": [3.156, 11.183, 4.99], "face": "(111)", "cells_in_the_ending": 1, "outer_planes_before_relaxing": "MoP₂, P at 0.5 Å, Mo at 1.0 Å, P at 1.4 Å", "on_the_relaxed_bare_face": "each element's outermost atom lies at a depth of 0.0 Å for P and 0.3 Å for Mo", "note": "The lattice lengths are the unstrained crystal's, and the bare levels the strained film's.", "bare_work_function_eV": 4.87}, "fit": "4 cells of MoP₂(111) on 6 of YPd₃(110), with [01-1] along [2-21], in 141.5 Å² and 216 atoms; the film is strained by +4.2% and +0.0% in the plane and −0.5% along its normal", "values": {"work_of_separation_J_per_m2": 2.98, "shortest_distance_across_A": 2.22, "contact_potential_eV": 0.4}, "standard_errors": {}, "definitions": {"work_of_separation_J_per_m2": "The energy to part the interface into two relaxed slabs, with the film still strained.", "shortest_distance_across_A": "The shortest distance between an atom of the substrate and one of the film.", "contact_potential_eV": "The film's work function less the substrate's, on the bare faces that join."}, "search": ["the learned potential PET-MAD, with D3's dispersion, relaxed 32 placings of 3 pairs of endings, and has a work of separation of 3.02 J/m² for this one", "YPd₃ ends, before relaxing and in one cell of its face, in Pd₂, YPd at 1.4 Å, Pd₂ at 2.9 Å", "MoP₂ ends, before relaxing and in one cell of its face, in MoP₂, P at 0.5 Å, Mo at 1.0 Å, P at 1.4 Å"], "other_endings": ["in the same DFT with YPd₃ ending in Pd, YPd at 1.4 Å, Pd₂ at 2.9 Å (the cut goes through a plane of Pd₂, and leaves it partly filled, with Pd), which ranks 0.25 J/m² behind: contact potential +0.95 eV and work of separation 2.80 J/m², with a bare work function of 3.92 eV for YPd₃ and P–Pd nearest across (its joined cell's furthest atom, of Pd, moved 1.61 Å; less sure, for a rearranged joined cell)", "in the same DFT with YPd₃ ending in YPd, Pd₂ at 1.4 Å, YPd at 2.9 Å, which ranks 0.63 J/m² behind: contact potential +1.56 eV and work of separation 2.34 J/m², with a bare work function of 3.31 eV for YPd₃ and P–Pd nearest across (its joined cell's furthest atom, of Pd, moved 0.30 Å)"], "bonding": "shortest distance across 2.22 Å (P–Pd, the film's atom first); contacts within 1.17 times their covalent radii and 0.7 Å of both atoms' shortest: P–Pd 9.2 per nm² at 2.22–2.81 Å, Mo–Pd 6.4 per nm² at 2.50–3.22 Å, Mo–Y 0.7 per nm² at 3.39 Å", "structure": {"cell_A": [[4.083, 11.548, 0.0], [-12.249, 0.0, 0.0], [0.0, 0.0, 38.4]], "symbols": "Y Pd Pd Pd Y Pd Pd Pd Y Pd Pd Pd Y Pd Pd Pd Y Pd Pd Pd Y Pd Pd Pd Y Pd Pd Pd Y Pd Pd Pd Y Pd Pd Pd Y Pd Pd Pd Y Pd Pd Pd Y Pd Pd Pd Y Pd Pd Pd Y Pd Pd Pd Y Pd Pd Pd Y Pd Pd Pd Y Pd Pd Pd Y Pd Pd Pd Y Pd Pd Pd Y Pd Pd Pd Y Pd Pd Pd Y Pd Pd Pd Y Pd Pd Pd Y Pd Pd Pd P Mo P P Mo P P Mo P P Mo P P Mo P P Mo P P Mo P P Mo P P Mo P P Mo P P Mo P P Mo P P Mo P P Mo P P Mo P P Mo P P Mo P P Mo P P Mo P P Mo P P Mo P P Mo P P Mo P P Mo P P Mo P P Mo P P Mo P P Mo P P Mo P P Mo P P Mo P P Mo P P Mo P P Mo P P Mo P P Mo P P Mo P P Mo P P Mo P P Mo P", "substrate_atoms": 96, "positions_from_the_learned_potential_A": [[-8.17, 0.01, 7.62], [-8.16, 2.89, 7.68], [-6.12, 1.43, 8.94], [-6.12, 4.35, 8.94], [-8.17, 2.89, 10.46], [-8.16, 0.0, 10.4], [-6.12, 4.33, 11.88], [-6.12, 1.44, 11.88], [-4.1, 11.53, 13.36], [-8.17, 2.88, 13.3], [-6.14, 1.45, 14.71], [-6.1, 4.3, 14.76], [-8.17, 2.85, 16.15], [-4.14, 11.5, 16.26], [-6.14, 4.3, 17.66], [-6.17, 1.31, 17.49], [-8.17, 5.78, 7.62], [-8.16, 8.66, 7.68], [-6.12, 7.2, 8.94], [-6.12, 10.12, 8.94], [-8.17, 8.66, 10.46], [-8.16, 5.78, 10.4], [-6.12, 10.11, 11.88], [-6.12, 7.22, 11.88], [-8.15, 5.77, 13.33], [-8.16, 8.66, 13.32], [-6.11, 7.23, 14.72], [-6.14, 10.08, 14.78], [-8.17, 8.61, 16.21], [-8.13, 5.71, 16.16], [-6.34, 10.18, 17.62], [-6.11, 6.95, 17.47], [-4.08, 0.01, 7.62], [-4.08, 2.89, 7.68], [-2.04, 1.43, 8.94], [-2.04, 4.35, 8.94], [-4.08, 2.89, 10.46], [-4.08, 0.0, 10.4], [-2.04, 4.33, 11.88], [-2.04, 1.44, 11.88], [-4.09, 0.0, 13.32], [-4.09, 2.89, 13.34], [-2.02, 1.48, 14.71], [-2.04, 4.31, 14.69], [-4.08, 2.89, 16.29], [-4.09, 0.04, 16.11], [-1.99, 4.56, 17.39], [-2.05, 1.37, 17.46], [-4.08, 5.78, 7.62], [-4.08, 8.66, 7.68], [-2.04, 7.2, 8.94], [-2.04, 10.12, 8.94], [-4.08, 8.66, 10.46], [-4.08, 5.78, 10.4], [-2.04, 10.11, 11.88], [-2.04, 7.22, 11.88], [-4.08, 5.78, 13.32], [-4.08, 8.66, 13.35], [-2.05, 7.24, 14.76], [-2.07, 10.09, 14.76], [-4.12, 8.69, 16.32], [-4.08, 5.77, 16.15], [-1.92, 10.23, 17.54], [-2.11, 7.18, 17.6], [0.0, 0.01, 7.62], [0.0, 2.89, 7.68], [-10.21, 1.43, 8.94], [-10.21, 4.35, 8.94], [-0.0, 2.89, 10.46], [0.0, 0.0, 10.4], [-10.21, 4.33, 11.88], [-10.21, 1.44, 11.88], [-8.16, 11.55, 13.33], [0.02, 2.89, 13.32], [-10.22, 1.44, 14.78], [-10.2, 4.33, 14.74], [0.02, 2.93, 16.24], [4.05, 11.54, 16.18], [-10.11, 4.41, 17.55], [-10.25, 1.32, 17.63], [0.0, 5.78, 7.62], [0.0, 8.66, 7.68], [2.04, 7.2, 8.94], [2.04, 10.12, 8.94], [-0.0, 8.66, 10.46], [0.0, 5.78, 10.4], [2.04, 10.11, 11.88], [2.04, 7.22, 11.88], [-0.01, 5.78, 13.33], [-0.0, 8.67, 13.33], [2.05, 7.23, 14.72], [2.05, 10.1, 14.73], [0.01, 8.66, 16.21], [0.05, 5.81, 16.19], [1.95, 10.23, 17.5], [2.1, 7.11, 17.49], [-9.13, 8.08, 30.78], [-6.85, 8.29, 30.28], [-5.24, 6.39, 30.02], [-4.63, 9.36, 29.97], [-8.94, 5.97, 29.62], [-7.69, 10.52, 29.6], [-7.51, 7.52, 28.23], [-4.98, 7.72, 27.91], [-9.68, 5.7, 27.4], [-8.97, 8.75, 27.16], [-7.12, 5.34, 27.13], [-5.95, 9.85, 26.94], [-5.77, 6.86, 25.73], [-9.35, 7.08, 25.36], [3.32, 10.84, 24.8], [-7.19, 8.1, 24.61], [-6.4, 10.48, 24.56], [1.94, 9.22, 24.35], [-4.0, 6.24, 23.15], [-7.61, 6.43, 22.78], [-7.17, 10.19, 22.26], [-5.43, 7.45, 22.01], [-4.65, 9.86, 22.01], [-8.56, 8.57, 21.82], [-8.31, 5.56, 20.5], [-5.85, 5.87, 20.24], [-5.37, 9.6, 19.66], [2.4, 6.92, 19.7], [-9.01, 9.12, 19.56], [-6.85, 8.01, 19.32], [-3.0, 8.08, 30.78], [-0.73, 8.29, 30.28], [0.89, 6.39, 30.02], [1.49, 9.36, 29.97], [-2.81, 5.97, 29.62], [-1.57, 10.52, 29.6], [-1.39, 7.52, 28.23], [1.14, 7.72, 27.91], [-3.56, 5.7, 27.4], [-2.85, 8.75, 27.16], [-1.0, 5.34, 27.13], [0.17, 9.85, 26.94], [0.36, 6.86, 25.73], [-3.23, 7.08, 25.36], [-2.8, 10.84, 24.8], [-1.06, 8.1, 24.61], [-0.27, 10.48, 24.56], [-4.18, 9.22, 24.35], [2.13, 6.24, 23.15], [-1.49, 6.44, 22.79], [-1.05, 10.21, 22.23], [0.67, 7.45, 22.04], [1.47, 9.84, 21.96], [-2.44, 8.58, 21.85], [-2.24, 5.58, 20.5], [0.25, 5.88, 20.26], [0.67, 9.7, 19.46], [-3.72, 6.91, 19.48], [-2.93, 9.14, 19.64], [-0.72, 7.98, 19.31], [-8.11, 2.31, 30.78], [-5.83, 2.52, 30.28], [-4.22, 0.62, 30.02], [-3.61, 3.59, 29.97], [-7.92, 0.2, 29.62], [-6.67, 4.74, 29.6], [-6.49, 1.75, 28.23], [-3.96, 1.95, 27.91], [-4.58, 11.47, 27.4], [-7.95, 2.98, 27.16], [-2.02, 11.12, 27.13], [-4.93, 4.07, 26.94], [-4.74, 1.09, 25.73], [-8.33, 1.3, 25.36], [-7.91, 5.07, 24.8], [-6.17, 2.33, 24.61], [-5.37, 4.71, 24.56], [-9.28, 3.45, 24.35], [-2.97, 0.45, 23.14], [-6.6, 0.67, 22.77], [-6.14, 4.43, 22.22], [-4.42, 1.67, 22.04], [-3.63, 4.07, 21.99], [-7.56, 2.82, 21.79], [-3.27, 11.37, 20.5], [-4.88, 0.09, 20.24], [-4.37, 3.9, 19.52], [-8.87, 1.17, 19.58], [-8.01, 3.35, 19.52], [-5.81, 2.27, 19.47], [-1.98, 2.31, 30.78], [0.29, 2.52, 30.28], [-10.34, 0.62, 30.02], [-9.74, 3.59, 29.97], [-1.79, 0.2, 29.62], [-0.55, 4.74, 29.6], [-0.37, 1.75, 28.23], [-10.09, 1.95, 27.91], [1.55, 11.47, 27.4], [-1.83, 2.98, 27.16], [-8.14, 11.12, 27.13], [1.19, 4.07, 26.94], [-10.87, 1.09, 25.73], [-2.21, 1.3, 25.36], [-1.78, 5.07, 24.8], [-0.04, 2.33, 24.61], [0.75, 4.71, 24.56], [-3.16, 3.45, 24.35], [-9.11, 0.48, 23.16], [-0.46, 0.66, 22.79], [-0.04, 4.45, 22.24], [-10.55, 1.69, 22.03], [-9.76, 4.08, 21.99], [-1.4, 2.8, 21.82], [2.91, 11.35, 20.52], [-10.95, 0.07, 20.3], [-10.65, 3.84, 19.69], [-2.74, 1.11, 19.63], [-1.92, 3.32, 19.57], [0.31, 2.1, 19.23]], "relaxed_positions_A": [[-8.17, 0.01, 7.62], [-8.16, 2.89, 7.68], [-6.12, 1.43, 8.94], [-6.12, 4.35, 8.94], [-8.17, 2.89, 10.46], [-8.16, 0.0, 10.4], [-6.12, 4.33, 11.88], [-6.12, 1.44, 11.88], [-4.09, 11.55, 13.34], [-8.18, 2.89, 13.3], [-6.13, 1.47, 14.71], [-6.1, 4.34, 14.77], [-8.18, 2.88, 16.14], [-4.15, 11.53, 16.23], [-6.13, 4.3, 17.66], [-6.18, 1.33, 17.48], [-8.17, 5.78, 7.62], [-8.16, 8.66, 7.68], [-6.12, 7.2, 8.94], [-6.12, 10.12, 8.94], [-8.17, 8.66, 10.46], [-8.16, 5.78, 10.4], [-6.12, 10.11, 11.88], [-6.12, 7.22, 11.88], [-8.15, 5.78, 13.32], [-8.16, 8.66, 13.32], [-6.11, 7.25, 14.73], [-6.13, 10.1, 14.78], [-8.16, 8.65, 16.19], [-8.14, 5.74, 16.16], [-6.28, 10.21, 17.63], [-6.12, 6.96, 17.48], [-4.08, 0.01, 7.62], [-4.08, 2.89, 7.68], [-2.04, 1.43, 8.94], [-2.04, 4.35, 8.94], [-4.08, 2.89, 10.46], [-4.08, 0.0, 10.4], [-2.04, 4.33, 11.88], [-2.04, 1.44, 11.88], [-4.08, 0.01, 13.31], [-4.09, 2.89, 13.34], [-2.02, 1.48, 14.74], [-2.04, 4.32, 14.7], [-4.08, 2.9, 16.27], [-4.08, 0.06, 16.13], [-1.99, 4.59, 17.39], [-2.05, 1.39, 17.48], [-4.08, 5.78, 7.62], [-4.08, 8.66, 7.68], [-2.04, 7.2, 8.94], [-2.04, 10.12, 8.94], [-4.08, 8.66, 10.46], [-4.08, 5.78, 10.4], [-2.04, 10.11, 11.88], [-2.04, 7.22, 11.88], [-4.08, 5.79, 13.31], [-4.08, 8.68, 13.35], [-2.05, 7.24, 14.78], [-2.07, 10.12, 14.76], [-4.11, 8.69, 16.31], [-4.08, 5.78, 16.17], [-1.92, 10.25, 17.53], [-2.08, 7.19, 17.61], [0.0, 0.01, 7.62], [0.0, 2.89, 7.68], [-10.21, 1.43, 8.94], [-10.21, 4.35, 8.94], [-0.0, 2.89, 10.46], [0.0, 0.0, 10.4], [-10.21, 4.33, 11.88], [-10.21, 1.44, 11.88], [-8.16, 11.55, 13.33], [0.02, 2.9, 13.33], [-10.22, 1.46, 14.77], [-10.2, 4.36, 14.75], [0.04, 2.95, 16.24], [4.07, 11.57, 16.21], [-10.11, 4.46, 17.61], [-10.21, 1.36, 17.65], [0.0, 5.78, 7.62], [0.0, 8.66, 7.68], [2.04, 7.2, 8.94], [2.04, 10.12, 8.94], [-0.0, 8.66, 10.46], [0.0, 5.78, 10.4], [2.04, 10.11, 11.88], [2.04, 7.22, 11.88], [-0.01, 5.79, 13.33], [-0.01, 8.67, 13.33], [2.04, 7.24, 14.73], [2.05, 10.12, 14.75], [0.0, 8.69, 16.19], [0.06, 5.84, 16.24], [1.94, 10.24, 17.54], [2.12, 7.18, 17.49], [-9.14, 8.03, 30.79], [-6.86, 8.24, 30.3], [-5.25, 6.34, 30.03], [-4.64, 9.31, 29.99], [-8.95, 5.92, 29.64], [-7.7, 10.47, 29.62], [-7.52, 7.47, 28.25], [-4.99, 7.67, 27.93], [-9.69, 5.65, 27.41], [-8.98, 8.7, 27.18], [-7.13, 5.29, 27.15], [-5.96, 9.8, 26.96], [-5.78, 6.81, 25.75], [-9.36, 7.03, 25.38], [3.31, 10.79, 24.82], [-7.2, 8.05, 24.63], [-6.41, 10.43, 24.58], [1.93, 9.17, 24.37], [-4.01, 6.19, 23.17], [-7.63, 6.37, 22.81], [-7.19, 10.15, 22.27], [-5.46, 7.41, 22.06], [-4.68, 9.83, 22.02], [-8.59, 8.53, 21.85], [-8.3, 5.51, 20.49], [-5.86, 5.79, 20.26], [-5.37, 9.53, 19.64], [2.42, 6.88, 19.7], [-8.97, 9.08, 19.53], [-6.82, 7.95, 19.39], [-3.01, 8.03, 30.79], [-0.74, 8.24, 30.3], [0.88, 6.34, 30.03], [1.48, 9.31, 29.99], [-2.82, 5.92, 29.64], [-1.58, 10.47, 29.62], [-1.4, 7.47, 28.25], [1.13, 7.67, 27.93], [-3.57, 5.65, 27.41], [-2.86, 8.7, 27.18], [-1.01, 5.29, 27.15], [0.16, 9.8, 26.96], [0.35, 6.81, 25.75], [-3.24, 7.03, 25.38], [-2.81, 10.79, 24.82], [-1.07, 8.05, 24.63], [-0.28, 10.43, 24.58], [-4.19, 9.17, 24.37], [2.11, 6.2, 23.18], [-1.51, 6.38, 22.81], [-1.07, 10.15, 22.25], [0.66, 7.42, 22.07], [1.44, 9.82, 21.98], [-2.46, 8.53, 21.85], [-2.21, 5.54, 20.5], [0.24, 5.8, 20.28], [0.7, 9.62, 19.48], [-3.71, 6.88, 19.51], [-2.91, 9.13, 19.58], [-0.68, 7.93, 19.33], [-8.12, 2.26, 30.79], [-5.84, 2.47, 30.3], [-4.23, 0.56, 30.03], [-3.62, 3.54, 29.99], [-7.93, 0.15, 29.64], [-6.68, 4.69, 29.62], [-6.5, 1.7, 28.25], [-3.97, 1.9, 27.93], [-4.59, 11.42, 27.41], [-7.96, 2.92, 27.18], [-2.03, 11.06, 27.15], [-4.94, 4.02, 26.96], [-4.75, 1.04, 25.75], [-8.34, 1.25, 25.38], [-7.92, 5.01, 24.82], [-6.18, 2.28, 24.63], [-5.38, 4.66, 24.58], [-9.3, 3.4, 24.37], [-2.98, 0.41, 23.17], [-6.62, 0.6, 22.8], [-6.16, 4.38, 22.25], [-4.44, 1.63, 22.06], [-3.66, 4.05, 21.99], [-7.58, 2.77, 21.82], [-3.25, 11.32, 20.49], [-4.88, -0.01, 20.26], [-4.38, 3.82, 19.52], [-8.85, 1.13, 19.61], [-7.99, 3.32, 19.5], [-5.78, 2.19, 19.48], [-1.99, 2.26, 30.79], [0.28, 2.47, 30.3], [-10.35, 0.56, 30.03], [-9.75, 3.54, 29.99], [-1.8, 0.15, 29.64], [-0.56, 4.69, 29.62], [-0.38, 1.7, 28.25], [-10.1, 1.9, 27.93], [1.54, 11.42, 27.41], [-1.84, 2.92, 27.18], [-8.15, 11.06, 27.15], [1.18, 4.02, 26.96], [-10.88, 1.04, 25.75], [-2.22, 1.25, 25.38], [-1.79, 5.01, 24.82], [-0.05, 2.28, 24.63], [0.74, 4.66, 24.58], [-3.17, 3.4, 24.37], [-9.12, 0.43, 23.18], [-0.48, 0.6, 22.81], [-0.06, 4.39, 22.26], [-10.57, 1.64, 22.07], [-9.79, 4.05, 22.0], [-1.43, 2.75, 21.84], [2.93, 11.29, 20.5], [-10.96, 0.0, 20.3], [-10.62, 3.75, 19.69], [-2.72, 1.07, 19.65], [-1.9, 3.31, 19.54], [0.32, 2.06, 19.28]], "largest_force_eV_per_A": 0.043}, "run_times": ["structure search with the learned potential PET-MAD and D3 (216 atoms): 662 s on 16 vCPUs (AMD EPYC).", "r²SCAN+rVV10 relaxation of a slab in our DFT code, 7 runs (96 to 216 atoms): 148 to 1,350 s each on 16 vCPUs (AMD EPYC, Intel Xeon).", "r²SCAN+rVV10 single point of a slab in our DFT code, 3 runs (216 atoms): 517 to 542 s each on 60 vCPUs (Intel Xeon).", "r²SCAN+rVV10 single point of a slab in our DFT code, 4 runs (96 to 120 atoms): 87 to 230 s each on 16 vCPUs (AMD EPYC)."]}